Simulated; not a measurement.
{"formula": "Ca3Ge4", "space_group": "P6_3/m", "property": "effective masses", "method": {"name": "r²SCAN without spin–orbit coupling or phonons, as the bare bands' conductivity masses, averaged over each edge's carriers at 300 K", "program": "The DFT code and BoltzTraP2 26.3.1", "known_error": "In our tests against HSE06 with spin–orbit coupling, r²SCAN's mean masses were 8% off for the electrons of 12 semiconductors and 13% off for the holes of nine, which were mostly too light."}, "notes": ["A carrier's mass is the harmonic mean over directions.", "The distance to the next band is the least at one k-point, among the states within 0.1 eV of the edge.", "Coordinates of k are in the reciprocal axes of the conventional cell."], "caution": "The crystal's structure or ground state is in some doubt; see the notes after the results.", "structure": {"cell": {"a": 8.711, "c": 15.166}, "sites": [["Ca", "2a", 0, 0, 0.25], ["Ca", "2b", 0, 0, 0], ["Ca", "2c", "1/3", "2/3", 0.25], ["Ca", "12i", 0.0914, 0.4252, 0.5997], ["Ge", "2d", "2/3", "1/3", 0.25], ["Ge", "4f", "1/3", "2/3", 0.0526], ["Ge", "6h", 0.3697, 0.0563, 0.25], ["Ge", "12i", 0.0897, 0.3462, 0.1049]], "relaxed_in": "r²SCAN", "starting_structure": "a calculated one from the Materials Project"}, "values": {"electron_mass_mₑ": 1.3, "electron_masses_by_direction_mₑ": {"in the ab plane": 2.1, "along c": 0.72}, "electron_density_of_states_mass_mₑ": 3.1, "effective_density_of_conduction_states_at_300_K_per_cm3": 1.4e+20, "conduction_bottom_at": "near k = (0.43, 0.13, 0)", "distance_to_the_next_conduction_band_eV": 0.0, "hole_mass_mₑ": 1.3, "hole_masses_by_direction_mₑ": {"in the ab plane": 1.2, "along c": 1.6}, "hole_density_of_states_mass_mₑ": 3.8, "effective_density_of_valence_states_at_300_K_per_cm3": 1.8e+20, "valence_top_at": "near k = (0.25, 0.05, 0)", "distance_to_the_next_valence_band_eV": 0.03}, "ground_state": {"method": "r²SCAN", "program": "dft", "energy_above_hull_meV_per_atom": 13, "magnetic_order": "none"}, "notes_on_the_results": {"notes": ["The remaining notes are on the crystal's structure and ground state.", "Learned potentials relaxed some other structures of this formula and put them higher, and DFT didn't calculate them, so one may still be lower.", "In r²SCAN, a gap as narrow as this crystal's is often half the real one, or less."]}, "run_times": {"this_property": ["r²SCAN single point with band energies, 7 runs (42 atoms, 32 k-points): from 9 s (bands at 2 k-points) to 2.8 min (bands at 234 k-points) on 16 vCPUs (AMD EPYC), summing to 11 min.", "BoltzTraP2, band interpolation and Boltzmann transport (42 atoms, 10 bands, 483 irreducible k-points): 9 s on 4 vCPUs (AMD EPYC).", "Together these used 3.0 vCPU-hours."]}}